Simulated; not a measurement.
{"pair": "K–V", "atomic_numbers": [19, 23], "series": ["Short-range repulsion between K and another atom", "Short-range repulsion between V and another atom"], "about": "The energy of two neutral atoms as they're pushed together, over that of the separate atoms in the same method. It sets how an ion scatters and slows in plasma etching, sputtering and implantation. Each value is that of the lowest electronic state found with the nuclei at rest. A real collision can be too fast to stay in that state, and can eject electrons, and in a solid the neighbours change the last few eV.", "method": "All-electron calculations in PySCF, spin-unrestricted, with scalar relativity (spin-free X2C), Gaussian nuclei, density fitting and no spin–orbit coupling. The basis is Dyall's uncontracted all-electron triple-zeta one, to which we added even-tempered diffuse functions, and d and f functions in its gaps. It has no counterpoise correction. Of the functionals, r²SCAN is the main one, and only ωB97M-V has a term for dispersion.", "search": "At each distance r²SCAN searched the spins and the numbers of filled σ, π, δ and φ orbitals, in the like double-zeta basis, with real orbitals and the symmetry C2v. It moved one electron at a time, tried the neighbouring distances' configurations and orbitals, and tried opposite spins on the two atoms. The other methods ranked up to twelve of its configurations within 2 eV of its lowest, in that basis. Its own lowest few and each of theirs were then run in the triple-zeta basis, where each method gives its lowest. They all start from r²SCAN's orbitals, so they can miss a state that it puts higher or lacks, as where Hartree–Fock would part the two spins further, or slide into another of the same symmetry. No solution's stability was tested, so one may be a saddle point, and too high. For each free atom, up to eight within 2 eV were run in every method. A d-block atom was also run from every high-spin filling of its s and d orbitals, and of their hybrids. Under about 100 eV, Hartree–Fock then made a like search of its own for the pair, and gives the lower of its two results. MP2 and CCSD(T) weren't run on that search's states.", "correlated_methods": "CCSD(T) is unrestricted MP2 in the triple-zeta basis, plus the difference between CCSD(T) and MP2 in the double-zeta one, without its highest empty orbitals. For the pair it's the lowest over the configurations that are lowest in r²SCAN, ωB97M-V or MP2. A run with an amplitude over 0.6 has broken down, and isn't counted, for the pair or for an atom. CCSD(T) also needs the same Hartree–Fock determinant in both bases. So under 100 eV it isn't given where a jump in the difference between their MP2 correlation energies suggests otherwise, as at about 0.2% of points. MP2 and CCSD(T) correlate the outer 22 of the 42 electrons, and are given only at distances where a gap still lies between those and the rest. In MP2 tests of four heavy pairs that freeze shallow shells, that raised the repulsion by up to 4% at 20 to 110 eV, and by up to 16% at a few eV.", "formulas": "ZBL, Kr–C and Molière aren't calculations of this pair. They're the general screened Coulomb formulas that simulators of sputtering and implantation use, with the last two on Firsov's screening length, as in SDTrimSP's manual (Mutzke et al., report IPP 2019-02).", "numerical_checks": "A sample of 89 pairs was searched again, about twice as widely. Atoms with open d shells are the hardest to search, and there is one such atom in 39 of those pairs, and two in 14. Of the sample's 1845 distances, the second search was over 0.05 eV lower at 5 (at worst by 0.08 eV, for Mg–La at 2.2 Å, or 4% of its energy of 2.11 eV), and the first at 4 (at worst by 0.12 eV, for Br–Zr at 2 Å, or 7.1% of its energy of -1.67 eV). At 24 test geometries of 12 pairs, a much finer grid, exact integrals on the same density, and dropping fewer nearly dependent functions each moved r²SCAN's repulsion by at most 0.004 eV, and at most 0.7%.", "lab_check": "This sort of pair hasn't been checked against measurements, which we have only for pairs of noble gases. Pairs of noble gases missed our check against 26 curves of 14 pairs, which were fitted to the scattering of fast beams between 1954 and 1974, and mostly come from one review (Leonas, Sov. Phys. Usp. 15, 266 (1973)). At the middles of those curves, from 0.4 to 78 eV, r²SCAN's closest approach is off by a mean 5.4% (the mark was 5%, the signed mean is +3.7% and the worst 13%), CCSD(T)'s by 5.4% and the ZBL formula's by 9.7%. In its changes between pairs, of a mean 0.61 Å, r²SCAN is off by 21% (the mark was a third), with the right sign in 219 of the 222 over 0.1 Å.", "doubts": ["CCSD(T) puts the free V atom's configuration that is lowest in r²SCAN 0.3 eV over another. So the two methods' curves end in unlike atoms, and r²SCAN's last few eV are less sure, as are the formulas' errors against them.", "Some of these results are doubtful; see the notes after them."], "free_atoms_in_r²SCAN": {"K": {"spin": 1, "highest_filled_level_eV": -2.59}, "V": {"spin": 5, "highest_filled_level_eV": -2.8, "spin_in_other_methods": {"ωB97M-V": 3, "Hartree–Fock": 3, "CCSD(T)": 3}}}, "energies_eV": [{"distance_Å": 0.2, "r²SCAN": 8404.8, "LDA": 8385.8, "PBE0": 8400.9, "ωB97M-V": 8405.5, "Hartree–Fock": 8412.6, "ZBL": 8239.5, "Kr–C": 8404.4, "Molière": 8126.4}, {"distance_Å": 0.25, "r²SCAN": 5325.0, "LDA": 5309.5, "PBE0": 5322.8, "ωB97M-V": 5326.5, "Hartree–Fock": 5335.3, "MP2": 5332.2, "CCSD(T)": 5333.0, "ZBL": 5128.9, "Kr–C": 5302.8, "Molière": 5212.3}, {"distance_Å": 0.3, "r²SCAN": 3496.2, "LDA": 3483.8, "PBE0": 3494.4, "ωB97M-V": 3497.3, "Hartree–Fock": 3503.2, "MP2": 3500.0, "CCSD(T)": 3500.8, "ZBL": 3375.8, "Kr–C": 3539.0, "Molière": 3566.9}, {"distance_Å": 0.35, "r²SCAN": 2384.7, "LDA": 2373.7, "PBE0": 2384.0, "ωB97M-V": 2386.3, "Hartree–Fock": 2393.4, "MP2": 2386.7, "CCSD(T)": 2389.0, "ZBL": 2315.5, "Kr–C": 2457.2, "Molière": 2555.4}, {"distance_Å": 0.4, "r²SCAN": 1670.5, "LDA": 1659.9, "PBE0": 1669.7, "ωB97M-V": 1671.5, "Hartree–Fock": 1680.5, "MP2": 1672.0, "CCSD(T)": 1674.4, "ZBL": 1640.2, "Kr–C": 1757.6, "Molière": 1892.6}, {"distance_Å": 0.45, "r²SCAN": 1203.7, "LDA": 1194.3, "PBE0": 1202.9, "ωB97M-V": 1204.7, "Hartree–Fock": 1212.4, "MP2": 1205.3, "CCSD(T)": 1207.3, "ZBL": 1192.6, "Kr–C": 1287.2, "Molière": 1436.5}, {"distance_Å": 0.5, "r²SCAN": 894.4, "LDA": 886.1, "PBE0": 893.8, "ωB97M-V": 895.4, "Hartree–Fock": 902.6, "MP2": 895.9, "CCSD(T)": 897.8, "ZBL": 885.9, "Kr–C": 961.2, "Molière": 1110.5}, {"distance_Å": 0.6, "r²SCAN": 528.7, "LDA": 522.8, "PBE0": 528.6, "ωB97M-V": 529.5, "Hartree–Fock": 536.0, "MP2": 529.7, "CCSD(T)": 531.3, "ZBL": 514.3, "Kr–C": 561.8, "Molière": 690.1}, {"distance_Å": 0.7, "r²SCAN": 314.8, "LDA": 309.6, "PBE0": 314.4, "ωB97M-V": 315.0, "Hartree–Fock": 321.3, "MP2": 314.8, "CCSD(T)": 316.3, "ZBL": 314.5, "Kr–C": 345.0, "Molière": 444.4}, {"distance_Å": 0.8, "r²SCAN": 186.3, "LDA": 181.5, "PBE0": 186.6, "ωB97M-V": 187.4, "Hartree–Fock": 195.2, "MP2": 185.1, "CCSD(T)": 188.3, "ZBL": 199.8, "Kr–C": 220.1, "Molière": 293.1}, {"distance_Å": 0.9, "r²SCAN": 117.6, "LDA": 113.6, "PBE0": 117.9, "ωB97M-V": 118.4, "Hartree–Fock": 125.7, "MP2": 116.2, "CCSD(T)": 119.2, "ZBL": 130.8, "Kr–C": 144.7, "Molière": 196.7}, {"distance_Å": 1.0, "r²SCAN": 78.96, "LDA": 75.49, "PBE0": 78.98, "ωB97M-V": 79.52, "Hartree–Fock": 85.86, "MP2": 78.59, "CCSD(T)": 80.24, "ZBL": 87.67, "Kr–C": 97.33, "Molière": 133.7}, {"distance_Å": 1.1, "r²SCAN": 52.41, "LDA": 49.35, "PBE0": 52.49, "ωB97M-V": 52.97, "Hartree–Fock": 59.06, "MP2": 52.0, "CCSD(T)": 53.64, "ZBL": 59.95, "Kr–C": 66.69, "Molière": 91.81}, {"distance_Å": 1.2, "r²SCAN": 35.32, "LDA": 32.58, "PBE0": 35.46, "ωB97M-V": 35.87, "Hartree–Fock": 41.76, "MP2": 34.83, "CCSD(T)": 36.47, "ZBL": 41.71, "Kr–C": 46.37, "Molière": 63.58}, {"distance_Å": 1.3, "r²SCAN": 23.83, "LDA": 21.37, "PBE0": 24.02, "ωB97M-V": 24.34, "Hartree–Fock": 29.9, "MP2": 23.39, "CCSD(T)": 24.84, "ZBL": 29.48, "Kr–C": 32.61, "Molière": 44.35}, {"distance_Å": 1.4, "r²SCAN": 15.99, "LDA": 13.79, "PBE0": 16.19, "ωB97M-V": 16.42, "Hartree–Fock": 21.34, "MP2": 16.09, "CCSD(T)": 16.93, "ZBL": 21.13, "Kr–C": 23.15, "Molière": 31.12}, {"distance_Å": 1.5, "r²SCAN": 10.65, "LDA": 8.701, "PBE0": 10.86, "ωB97M-V": 11.0, "Hartree–Fock": 15.26, "MP2": 10.88, "CCSD(T)": 11.47, "ZBL": 15.34, "Kr–C": 16.56, "Molière": 21.94}, {"distance_Å": 1.6, "r²SCAN": 7.086, "LDA": 5.36, "PBE0": 7.283, "ωB97M-V": 7.343, "Hartree–Fock": 11.04, "MP2": 7.349, "CCSD(T)": 7.756, "ZBL": 11.27, "Kr–C": 11.92, "Molière": 15.54}, {"distance_Å": 1.8, "r²SCAN": 3.22, "LDA": 1.878, "PBE0": 3.395, "ωB97M-V": 3.324, "Hartree–Fock": 6.109, "MP2": 3.679, "CCSD(T)": 3.659, "ZBL": 6.286, "Kr–C": 6.269, "Molière": 7.889}, {"distance_Å": 2.0, "r²SCAN": 1.505, "LDA": 0.561, "PBE0": 1.741, "ωB97M-V": 1.595, "Hartree–Fock": 3.716, "MP2": 2.026, "CCSD(T)": 1.857, "ZBL": 3.641, "Kr–C": 3.347, "Molière": 4.054}, {"distance_Å": 2.2, "r²SCAN": 0.666, "LDA": -0.024, "PBE0": 0.8, "ωB97M-V": 0.632, "Hartree–Fock": 2.463, "MP2": 1.001, "CCSD(T)": 0.879, "ZBL": 2.178, "Kr–C": 1.807, "Molière": 2.104}, {"distance_Å": 2.4, "r²SCAN": 0.127, "LDA": -0.547, "PBE0": 0.159, "ωB97M-V": -0.039, "Hartree–Fock": 1.674, "MP2": 0.351, "CCSD(T)": 0.202, "ZBL": 1.337, "Kr–C": 0.985, "Molière": 1.101}, {"distance_Å": 2.6, "r²SCAN": -0.239, "LDA": -0.859, "PBE0": -0.238, "ωB97M-V": -0.453, "Hartree–Fock": 1.169, "MP2": -0.053, "CCSD(T)": -0.212, "ZBL": 0.838, "Kr–C": 0.541, "Molière": 0.58}], "closest_approach": {"about": "The turning point of a head-on collision with that energy in the centre-of-mass frame, by interpolating each method's energies.", "values": [{"energy_eV": 1, "distance_Å": {"r²SCAN": 2.107, "LDA": 1.913, "PBE0": 2.15, "ωB97M-V": 2.113, "MP2": 2.2, "CCSD(T)": 2.171, "ZBL": 2.523, "Kr–C": 2.395, "Molière": 2.43}, "formulas'_errors_in_%_of_r²SCAN's_distance": {"ZBL": 19.7, "Kr–C": 13.6, "Molière": 15.3}, "of_the_methods_but_Hartree–Fock": {"spread_in_%_of_r²SCAN's_distance": 13.6, "against_ZBL": "all stop the atoms closer together"}}, {"energy_eV": 3, "distance_Å": {"r²SCAN": 1.819, "LDA": 1.712, "PBE0": 1.836, "ωB97M-V": 1.828, "Hartree–Fock": 2.101, "MP2": 1.868, "CCSD(T)": 1.858, "ZBL": 2.074, "Kr–C": 2.035, "Molière": 2.091}, "formulas'_errors_in_%_of_r²SCAN's_distance": {"ZBL": 14.0, "Kr–C": 11.9, "Molière": 15.0}, "of_the_methods_but_Hartree–Fock": {"spread_in_%_of_r²SCAN's_distance": 8.5, "against_ZBL": "all stop the atoms closer together"}}, {"energy_eV": 10, "distance_Å": {"r²SCAN": 1.516, "LDA": 1.47, "PBE0": 1.521, "ωB97M-V": 1.524, "Hartree–Fock": 1.632, "MP2": 1.521, "CCSD(T)": 1.535, "ZBL": 1.64, "Kr–C": 1.654, "Molière": 1.73}, "formulas'_errors_in_%_of_r²SCAN's_distance": {"ZBL": 8.2, "Kr–C": 9.1, "Molière": 14.1}, "of_the_methods_but_Hartree–Fock": {"spread_in_%_of_r²SCAN's_distance": 4.3, "against_ZBL": "all stop the atoms closer together"}}, {"energy_eV": 30, "distance_Å": {"r²SCAN": 1.242, "LDA": 1.22, "PBE0": 1.243, "ωB97M-V": 1.246, "Hartree–Fock": 1.299, "MP2": 1.237, "CCSD(T)": 1.251, "ZBL": 1.295, "Kr–C": 1.324, "Molière": 1.41}, "formulas'_errors_in_%_of_r²SCAN's_distance": {"ZBL": 4.3, "Kr–C": 6.7, "Molière": 13.6}, "of_the_methods_but_Hartree–Fock": {"spread_in_%_of_r²SCAN's_distance": 2.5, "against_ZBL": "all stop the atoms closer together"}}, {"energy_eV": 100, "distance_Å": {"r²SCAN": 0.94, "LDA": 0.93, "PBE0": 0.94, "ωB97M-V": 0.942, "Hartree–Fock": 0.959, "MP2": 0.937, "CCSD(T)": 0.944, "ZBL": 0.966, "Kr–C": 0.993, "Molière": 1.077}, "formulas'_errors_in_%_of_r²SCAN's_distance": {"ZBL": 2.8, "Kr–C": 5.7, "Molière": 14.6}, "of_the_methods_but_Hartree–Fock": {"spread_in_%_of_r²SCAN's_distance": 1.4, "against_ZBL": "all stop the atoms closer together"}}, {"energy_eV": 300, "distance_Å": {"r²SCAN": 0.709, "LDA": 0.706, "PBE0": 0.709, "ωB97M-V": 0.709, "Hartree–Fock": 0.714, "MP2": 0.709, "CCSD(T)": 0.71, "ZBL": 0.71, "Kr–C": 0.73, "Molière": 0.794}, "formulas'_errors_in_%_of_r²SCAN's_distance": {"ZBL": 0.1, "Kr–C": 3.0, "Molière": 12.0}, "of_the_methods_but_Hartree–Fock": {"spread_in_%_of_r²SCAN's_distance": 0.6, "against_ZBL": "they disagree on the sign"}}, {"energy_eV": 1000, "distance_Å": {"r²SCAN": 0.4807, "LDA": 0.4792, "PBE0": 0.4806, "ωB97M-V": 0.4809, "Hartree–Fock": 0.4821, "MP2": 0.481, "CCSD(T)": 0.4813, "ZBL": 0.4792, "Kr–C": 0.493, "Molière": 0.521}, "formulas'_errors_in_%_of_r²SCAN's_distance": {"ZBL": -0.3, "Kr–C": 2.6, "Molière": 8.4}, "of_the_methods_but_Hartree–Fock": {"spread_in_%_of_r²SCAN's_distance": 0.4, "against_ZBL": "they disagree on the sign"}}, {"energy_eV": 3000, "distance_Å": {"r²SCAN": 0.3195, "LDA": 0.319, "PBE0": 0.3195, "ωB97M-V": 0.3196, "Hartree–Fock": 0.3198, "MP2": 0.3196, "CCSD(T)": 0.3197, "ZBL": 0.3151, "Kr–C": 0.3221, "Molière": 0.3252}, "formulas'_errors_in_%_of_r²SCAN's_distance": {"ZBL": -1.4, "Kr–C": 0.8, "Molière": 1.8}, "of_the_methods_but_Hartree–Fock": {"spread_in_%_of_r²SCAN's_distance": 0.2, "against_ZBL": "all stop the atoms farther apart"}}]}, "momentum_transfer_cross_section": {"about": "The classical scattering integral of 1 − cos θ over the impact area, at that energy in the centre-of-mass frame, by our own quadrature. A calculated curve counts only where it's positive, so the pair's attraction is left out. The nuclear stopping is the energy that the moving atom loses to one at rest, integrated over the impact area, and so is that area times half its loss in a head-on collision. It's for the elements' mean masses, and leaves out electronic stopping.", "values": [{"energy_eV": 100, "area_Å²": {"r²SCAN": 3.34, "LDA": 3.27, "PBE0": 3.34, "ωB97M-V": 3.36, "MP2": 3.32, "CCSD(T)": 3.37, "ZBL": 3.53, "Kr–C": 3.73, "Molière": 4.33}, "formulas'_errors_in_%_of_r²SCAN's_area": {"ZBL": 5.6, "Kr–C": 11.5, "Molière": 29.7}, "nuclear_stopping": {"K on V": {"energy_in_the_laboratory_eV": 177, "eV_Å²": {"r²SCAN": 290.0, "ZBL": 306.0}}, "V on K": {"energy_in_the_laboratory_eV": 230, "eV_Å²": {"r²SCAN": 378.0, "ZBL": 399.0}}}}, {"energy_eV": 300, "area_Å²": {"r²SCAN": 1.91, "LDA": 1.89, "PBE0": 1.91, "ωB97M-V": 1.92, "MP2": 1.9, "CCSD(T)": 1.92, "ZBL": 1.97, "Kr–C": 2.09, "Molière": 2.48}, "formulas'_errors_in_%_of_r²SCAN's_area": {"ZBL": 3.2, "Kr–C": 9.3, "Molière": 29.7}, "nuclear_stopping": {"K on V": {"energy_in_the_laboratory_eV": 530, "eV_Å²": {"r²SCAN": 498.0, "ZBL": 514.0}}, "V on K": {"energy_in_the_laboratory_eV": 691, "eV_Å²": {"r²SCAN": 649.0, "ZBL": 670.0}}}}, {"energy_eV": 1000, "area_Å²": {"r²SCAN": 0.955, "LDA": 0.949, "PBE0": 0.955, "ωB97M-V": 0.956, "MP2": 0.956, "CCSD(T)": 0.958, "ZBL": 0.944, "Kr–C": 1.0, "Molière": 1.16}, "formulas'_errors_in_%_of_r²SCAN's_area": {"ZBL": -1.2, "Kr–C": 4.7, "Molière": 20.9}, "nuclear_stopping": {"K on V": {"energy_in_the_laboratory_eV": 1768, "eV_Å²": {"r²SCAN": 830.0, "ZBL": 819.0}}, "V on K": {"energy_in_the_laboratory_eV": 2303, "eV_Å²": {"r²SCAN": 1080.0, "ZBL": 1070.0}}}}, {"energy_eV": 3000, "area_Å²": {"r²SCAN": 0.44, "LDA": 0.439, "PBE0": 0.44, "ωB97M-V": 0.44, "MP2": 0.441, "CCSD(T)": 0.441, "ZBL": 0.432, "Kr–C": 0.455, "Molière": 0.487}, "formulas'_errors_in_%_of_r²SCAN's_area": {"ZBL": -1.9, "Kr–C": 3.4, "Molière": 10.7}, "nuclear_stopping": {"K on V": {"energy_in_the_laboratory_eV": 5303, "eV_Å²": {"r²SCAN": 1150.0, "ZBL": 1130.0}}, "V on K": {"energy_in_the_laboratory_eV": 6909, "eV_Å²": {"r²SCAN": 1490.0, "ZBL": 1470.0}}}}]}, "electronic_states": {"about": "In r²SCAN. The screening is the energy as a share of the bare nuclei's repulsion. The spin is the excess of electrons with one spin over those with the other, or 2S. Where S² is well over S(S + 1), the determinant mixes several spin states, and its spin needn't be the true ground state's. Other methods' spins are given where their lowest configuration's differs. A dipole is positive if the second atom's end is. The next configuration's energy is over the lowest's, and is given only where one that was run lies within 1 eV. It has to differ in its numbers of σ, π, δ or φ electrons, or of doubly filled orbitals.", "values": [{"distance_Å": 0.2, "screening": 0.267, "electrons": "18 σ, 20 π, 4 δ", "spin": 0, "S²": 0.0, "highest_filled_level_eV": -7.67, "dipole_D": -2.6, "starts_tried": 5}, {"distance_Å": 0.25, "screening": 0.212, "electrons": "20 σ, 18 π, 4 δ", "spin": 2, "S²": 2.02, "highest_filled_level_eV": -5.4, "dipole_D": -2.9, "starts_tried": 12}, {"distance_Å": 0.3, "screening": 0.167, "electrons": "20 σ, 18 π, 4 δ", "spin": 2, "S²": 2.01, "highest_filled_level_eV": -5.17, "dipole_D": -3.2, "starts_tried": 13}, {"distance_Å": 0.35, "screening": 0.133, "electrons": "19 σ, 19 π, 4 δ", "spin": 2, "S²": 2.01, "highest_filled_level_eV": -3.73, "dipole_D": -2.16, "spin_in_other_methods": {"MP2": 0}, "next_configuration_eV": 0.61, "starts_tried": 13}, {"distance_Å": 0.4, "screening": 0.106, "electrons": "18 σ, 20 π, 4 δ", "spin": 0, "S²": 0.0, "highest_filled_level_eV": -3.98, "dipole_D": 0.75, "starts_tried": 8}, {"distance_Å": 0.45, "screening": 0.0861, "electrons": "18 σ, 20 π, 4 δ", "spin": 0, "S²": 0.0, "highest_filled_level_eV": -5.45, "dipole_D": 2.15, "starts_tried": 5}, {"distance_Å": 0.5, "screening": 0.0711, "electrons": "18 σ, 20 π, 4 δ", "spin": 0, "S²": 0.0, "highest_filled_level_eV": -6.29, "dipole_D": 2.45, "starts_tried": 5}, {"distance_Å": 0.6, "screening": 0.0504, "electrons": "18 σ, 20 π, 4 δ", "spin": 0, "S²": 0.0, "highest_filled_level_eV": -7.01, "dipole_D": 2.33, "starts_tried": 7}, {"distance_Å": 0.7, "screening": 0.035, "electrons": "18 σ, 20 π, 4 δ", "spin": 0, "S²": 0.0, "highest_filled_level_eV": -6.21, "dipole_D": 2.15, "spin_in_other_methods": {"LDA": 2}, "next_configuration_eV": 0.04, "starts_tried": 17}, {"distance_Å": 0.8, "screening": 0.0237, "electrons": "20 σ, 18 π, 4 δ", "spin": 2, "S²": 2.01, "highest_filled_level_eV": -4.76, "dipole_D": 1.19, "next_configuration_eV": 0.47, "starts_tried": 17}, {"distance_Å": 0.9, "screening": 0.0168, "electrons": "20 σ, 19 π, 3 δ", "spin": 2, "S²": 2.0, "highest_filled_level_eV": -4.28, "dipole_D": 1.18, "next_configuration_eV": 0.39, "starts_tried": 23}, {"distance_Å": 1.0, "screening": 0.0125, "electrons": "22 σ, 18 π, 2 δ", "spin": 4, "S²": 6.01, "highest_filled_level_eV": -3.92, "dipole_D": 0.36, "next_configuration_eV": 0.2, "starts_tried": 26}, {"distance_Å": 1.1, "screening": 0.00916, "electrons": "22 σ, 18 π, 2 δ", "spin": 4, "S²": 6.01, "highest_filled_level_eV": -4.43, "dipole_D": 0.9, "starts_tried": 21}, {"distance_Å": 1.2, "screening": 0.00674, "electrons": "22 σ, 18 π, 2 δ", "spin": 4, "S²": 6.01, "highest_filled_level_eV": -3.69, "dipole_D": 0.67, "starts_tried": 19}, {"distance_Å": 1.3, "screening": 0.00492, "electrons": "22 σ, 18 π, 2 δ", "spin": 4, "S²": 6.01, "highest_filled_level_eV": -3.26, "dipole_D": 0.18, "starts_tried": 17}, {"distance_Å": 1.4, "screening": 0.00356, "electrons": "22 σ, 18 π, 2 δ", "spin": 4, "S²": 6.02, "highest_filled_level_eV": -3.0, "dipole_D": -0.45, "starts_tried": 17}, {"distance_Å": 1.5, "screening": 0.00254, "electrons": "22 σ, 18 π, 2 δ", "spin": 4, "S²": 6.04, "highest_filled_level_eV": -2.9, "dipole_D": -1.16, "next_configuration_eV": 0.86, "starts_tried": 17}, {"distance_Å": 1.6, "screening": 0.0018, "electrons": "22 σ, 18 π, 2 δ", "spin": 4, "S²": 6.06, "highest_filled_level_eV": -2.88, "dipole_D": -1.93, "next_configuration_eV": 0.56, "starts_tried": 17}, {"distance_Å": 1.8, "screening": 0.000921, "electrons": "22 σ, 18 π, 2 δ", "spin": 4, "S²": 6.14, "highest_filled_level_eV": -2.96, "dipole_D": -3.43, "next_configuration_eV": 0.15, "starts_tried": 22}, {"distance_Å": 2.0, "screening": 0.000478, "electrons": "22 σ, 18 π, 2 δ", "spin": 6, "S²": 12.0, "highest_filled_level_eV": -2.27, "dipole_D": -5.59, "spin_in_other_methods": {"LDA": 4, "PBE0": 4, "ωB97M-V": 4, "Hartree–Fock": 4, "MP2": 4, "CCSD(T)": 4}, "next_configuration_eV": 0.11, "starts_tried": 23}, {"distance_Å": 2.2, "screening": 0.000233, "electrons": "22 σ, 18 π, 2 δ", "spin": 6, "S²": 12.0, "highest_filled_level_eV": -2.08, "dipole_D": -5.39, "spin_in_other_methods": {"LDA": 4, "PBE0": 4, "ωB97M-V": 4, "Hartree–Fock": 4, "MP2": 4, "CCSD(T)": 4}, "next_configuration_eV": 0.06, "starts_tried": 25}, {"distance_Å": 2.4, "screening": 4.86e-05, "electrons": "23 σ, 18 π, 1 δ", "spin": 4, "S²": 6.1, "highest_filled_level_eV": -3.03, "dipole_D": -4.99, "next_configuration_eV": 0.14, "starts_tried": 26}, {"distance_Å": 2.6, "screening": -9.88e-05, "electrons": "23 σ, 18 π, 1 δ", "spin": 4, "S²": 6.11, "highest_filled_level_eV": -2.93, "dipole_D": -5.09, "next_configuration_eV": 0.25, "starts_tried": 20}]}, "convergence_with_the_basis": [{"distance_Å": 0.3, "r²SCAN_eV": {"double_zeta": 3529.8, "triple_zeta": 3496.2, "quadruple_zeta": 3494.4}, "triple_over_quadruple_in_%": 0.1}, {"distance_Å": 0.7, "r²SCAN_eV": {"double_zeta": 321.8, "triple_zeta": 314.8, "quadruple_zeta": 314.3}, "triple_over_quadruple_in_%": 0.1}, {"distance_Å": 1.2, "r²SCAN_eV": {"double_zeta": 36.25, "triple_zeta": 35.32, "quadruple_zeta": 35.25}, "triple_over_quadruple_in_%": 0.2}, {"distance_Å": 1.8, "r²SCAN_eV": {"double_zeta": 3.252, "triple_zeta": 3.22, "quadruple_zeta": 3.208}, "triple_over_quadruple_in_%": 0.4}], "against_VASP": {"about": "How close VASP's PAW files can come. These are other runs than those above: r²SCAN without spin and with Fermi smearing of 0.3 eV, for the pair and its atoms, so that both codes treat spin and occupations alike. The values are free energies. VASP had its PBE-made files, a cubic box of 11 Å and the stated cutoff. Its error is against PySCF with all electrons, and includes those of its frozen cores, its overlapping spheres, its cutoff and its box, and that of PySCF's basis. The box's reached 3.5% in tests with Cs, at 3 eV. VASP's error is given as a percentage only where the all-electron repulsion is over 3 eV. A null is a run that didn't converge or finish, as VASP's may not where its spheres overlap far.", "values": [{"distance_Å": 0.8, "all_electrons_eV": 184.1, "VASP_eV": {"K_pv and V at 400 eV": 122.6, "K_sv and V_pv at 400 eV": 226.3, "K_sv_GW and V_sv_GW at 900 eV": 236.1}, "error_in_%": {"K_pv and V at 400 eV": -33.4, "K_sv and V_pv at 400 eV": 22.9, "K_sv_GW and V_sv_GW at 900 eV": 28.3}}, {"distance_Å": 0.9, "all_electrons_eV": 115.3, "VASP_eV": {"K_pv and V at 400 eV": 82.22, "K_sv and V_pv at 400 eV": 144.9, "K_sv_GW and V_sv_GW at 900 eV": 151.7}, "error_in_%": {"K_pv and V at 400 eV": -28.7, "K_sv and V_pv at 400 eV": 25.6, "K_sv_GW and V_sv_GW at 900 eV": 31.5}}, {"distance_Å": 1.0, "all_electrons_eV": 77.41, "VASP_eV": {"K_pv and V at 400 eV": 55.08, "K_sv and V_pv at 400 eV": 99.15, "K_sv_GW and V_sv_GW at 900 eV": 97.77}, "error_in_%": {"K_pv and V at 400 eV": -28.8, "K_sv and V_pv at 400 eV": 28.1, "K_sv_GW and V_sv_GW at 900 eV": 26.3}}, {"distance_Å": 1.1, "all_electrons_eV": 51.1, "VASP_eV": {"K_pv and V at 400 eV": 37.13, "K_sv and V_pv at 400 eV": 69.27, "K_sv_GW and V_sv_GW at 900 eV": 62.27}, "error_in_%": {"K_pv and V at 400 eV": -27.3, "K_sv and V_pv at 400 eV": 35.6, "K_sv_GW and V_sv_GW at 900 eV": 21.9}}, {"distance_Å": 1.2, "all_electrons_eV": 34.05, "VASP_eV": {"K_pv and V at 400 eV": 25.31, "K_sv and V_pv at 400 eV": 46.84, "K_sv_GW and V_sv_GW at 900 eV": 39.17}, "error_in_%": {"K_pv and V at 400 eV": -25.7, "K_sv and V_pv at 400 eV": 37.6, "K_sv_GW and V_sv_GW at 900 eV": 15.0}}, {"distance_Å": 1.3, "all_electrons_eV": 22.65, "VASP_eV": {"K_pv and V at 400 eV": 17.39, "K_sv and V_pv at 400 eV": 30.36, "K_sv_GW and V_sv_GW at 900 eV": 24.67}, "error_in_%": {"K_pv and V at 400 eV": -23.2, "K_sv and V_pv at 400 eV": 34.0, "K_sv_GW and V_sv_GW at 900 eV": 8.9}}, {"distance_Å": 1.4, "all_electrons_eV": 14.92, "VASP_eV": {"K_pv and V at 400 eV": 11.94, "K_sv and V_pv at 400 eV": 19.12, "K_sv_GW and V_sv_GW at 900 eV": 15.6}, "error_in_%": {"K_pv and V at 400 eV": -19.9, "K_sv and V_pv at 400 eV": 28.2, "K_sv_GW and V_sv_GW at 900 eV": 4.6}}, {"distance_Å": 1.5, "all_electrons_eV": 9.701, "VASP_eV": {"K_pv and V at 400 eV": 8.152, "K_sv and V_pv at 400 eV": 11.9, "K_sv_GW and V_sv_GW at 900 eV": 9.879}, "error_in_%": {"K_pv and V at 400 eV": -16.0, "K_sv and V_pv at 400 eV": 22.7, "K_sv_GW and V_sv_GW at 900 eV": 1.8}}, {"distance_Å": 1.6, "all_electrons_eV": 6.235, "VASP_eV": {"K_pv and V at 400 eV": 5.514, "K_sv and V_pv at 400 eV": 7.41, "K_sv_GW and V_sv_GW at 900 eV": 6.261}, "error_in_%": {"K_pv and V at 400 eV": -11.6, "K_sv and V_pv at 400 eV": 18.9, "K_sv_GW and V_sv_GW at 900 eV": 0.4}}, {"distance_Å": 1.8, "all_electrons_eV": 2.497, "VASP_eV": {"K_pv and V at 400 eV": 2.466, "K_sv and V_pv at 400 eV": 2.903, "K_sv_GW and V_sv_GW at 900 eV": 2.512}}, {"distance_Å": 2.0, "all_electrons_eV": 0.944, "VASP_eV": {"K_pv and V at 400 eV": 1.073, "K_sv and V_pv at 400 eV": 1.112, "K_sv_GW and V_sv_GW at 900 eV": 0.973}}]}, "notes_on_the_results": {"doubts": ["At 2, 2.2, 2.4, 2.6 Å a coupled-cluster amplitude is over 0.25, so one determinant describes the pair poorly, and MP2 and CCSD(T) are less sure there."]}, "run_times": ["a free atom's levels in PySCF, in r²SCAN and then Hartree–Fock, to choose its frozen core, 2 runs (1 atoms): 3 to 5 s each on 16 vCPUs (AMD EPYC).", "all-electron runs of a free atom in PySCF: a search of its configurations in r²SCAN, and then LDA, PBE0, ωB97M-V, Hartree–Fock, MP2 and CCSD(T), 2 runs (1 atoms): 12 to 179 s each on 16 vCPUs (AMD EPYC).", "all-electron runs of the pair at each distance in PySCF: a search of its configurations in r²SCAN, and then LDA, PBE0, ωB97M-V, Hartree–Fock, MP2 and CCSD(T) (2 atoms): 3,196 s on 16 vCPUs (Intel Xeon).", "a search of the pair's configurations, in all-electron Hartree–Fock in PySCF (2 atoms): 1,268 s on 16 vCPUs (AMD EPYC).", "all-electron runs of a free atom in PySCF, from each high-spin filling of its s and d orbitals: r²SCAN, LDA, PBE0, ωB97M-V, Hartree–Fock, MP2 and CCSD(T) (1 atoms): 87 s on 16 vCPUs (Intel Xeon).", "all-electron r²SCAN single points without spin in PySCF, of the pair and its atoms (2 atoms): 87 s on 16 vCPUs (AMD EPYC)."]}